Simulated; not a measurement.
{"formula": "CsC10", "space_group": "Im-3", "property": "elastic stiffness", "method": {"name": "r²SCAN, from the stresses under strains of about 1% with the atoms relaxed, at 0 K", "program": "dft", "known_error": "In our tests of r²SCAN on semiconductors and insulators without moments, the bulk modulus was typically 6% from the measured one (167 crystals), and the shear modulus 4%, mostly too high (57)."}, "notes": ["The constants are the independent ones, in Voigt's notation.", "The first three moduli are a polycrystal's, as Hill's means of Reuss's and Voigt's bounds, and they give the sound speeds and the Debye temperature. The hydrostatic bulk modulus is a single crystal's, in the limit of zero pressure. The minimum conductivity is Cahill's estimate of what vibrations alone would carry in the same solid fully disordered, at high temperature, and isn't the crystal's.", "An elastically stable crystal can still have unstable vibrations."], "values": {"bulk_modulus_GPa": 30.3, "shear_modulus_GPa": 15.7, "young_modulus_GPa": 40.1, "poisson_ratio": 0.28, "elastically_stable": true, "elastic_constants_GPa": {"C11": 54.5, "C12": 18.2, "C44": 14.2}, "density_g_per_cm3": 3.02, "hydrostatic_bulk_modulus_GPa": 30.3, "bulk_modulus_bounds_GPa": [30.3, 30.3], "shear_modulus_bounds_GPa": [15.6, 15.8], "universal_anisotropy_index": 0.06, "bulk_over_shear_modulus": 1.93, "young_moduli_along_x_y_z_GPa": [45.4, 45.4, 45.4], "linear_compressibilities_along_x_y_z_per_TPa": [11.0, 11.0, 11.0], "longitudinal_sound_speed_km_per_s": 4.12, "transverse_sound_speed_km_per_s": 2.28, "mean_sound_speed_km_per_s": 2.54, "debye_temperature_K": 324, "minimum_lattice_thermal_conductivity_W_per_m_K": 0.89}, "measured": ["Measured: density 3.08 g/cm³ (bcc, powder, X-ray Rietveld refinement)."], "structure": {"cell": {"a": 11.861}, "sites": [["Cs", "12e", 0.2222, 0, 0.5], ["C", "24g", 0, 0.06, 0.2937], ["C", "48h", 0.0607, 0.2185, 0.1949], ["C", "48h", 0.0984, 0.1206, 0.2559]], "relaxed_in": "r²SCAN", "starting_structure": "a measured one from the Crystallography Open Database"}, "ground_state": {"method": "r²SCAN", "program": "dft", "energy_above_hull_meV_per_atom": 249, "magnetic_order": "none"}, "notes_on_the_results": {"notes": ["The remaining notes are on the crystal's structure and ground state.", "At its size, the gap in r²SCAN is typically 20 to 40% too narrow, by our tests, and can be under half the real one."]}, "run_times": {"this_property": ["r²SCAN relaxation in a fixed cell for the elastic constants, 3 runs (66 atoms, 4×4×4 k-mesh): from 21 s (2 steps) to 48 s (4 steps) on 16 vCPUs, summing to 1.9 min.", "r²SCAN single point for the elastic constants (66 atoms, 4×4×4 k-mesh): 17 s on 16 vCPUs (Intel Xeon).", "Together these used 35 vCPU-minutes."]}}